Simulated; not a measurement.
{"formula": "Ba2CuWO6", "space_group": "I4/mmm", "property": "surface energy and band edges", "of": {"face": "(1 1 2)", "termination": "half a plane of O, with O at 0.17 Å and Ba2CuWO2 at 1.44 Å beneath it as cut"}, "method": {"name": "r²SCAN on a slab, with HSE06 for the band edges that are marked so", "program": "dft", "known_error": "Magnets with a gap are untested, and on ten faces of other crystals ionisation energies were on average 0.8 eV too low in r²SCAN and 0.4 eV off in HSE06, and up to 1.7 and 1.1 too low."}, "notes": ["The slab was started in the crystal's magnetic order, and no other was tried at the face.", "The band edges are the crystal's own, and leave out the face's states in the gap.", "The moments are sizes, for each element's outermost atoms, however deep those lie. Each is within a sphere whose radius is about 0.4 of its atom's shortest bond, so a change in that bond at the face changes the value by that alone.", "The cut leaves half of one plane on each side, and a face that ends in a whole plane can have very different values.", "The cut breaks 26.0 Ba–O (2.78 to 2.94 Å) and 8.7 Cu–O (1.99 to 2.48 Å) bonds per nm², for the two new faces together.", "The slab's atoms weren't shaken in DFT, so any distortion that orders the orbitals at the face may have been missed. In our tests with a U on six faces whose ions have a choice of orbitals, shaking lowered two surface energies, by 12 and 23%.", "The slab is bare and stoichiometric. A learned potential (PET-OMat) chose its cut and starting positions, from which r²SCAN relaxed it, with its middle held. A reconstruction may have been missed.", "The values leave out spin–orbit coupling.", "The remaining notes are on the crystal's structure and ground state.", "A measured crystal that otherwise matches it is reported with a distortion to a lower symmetry, which the calculated one lacks.", "r²SCAN can choose the wrong magnetic order, or give one to a crystal that really has none."], "caution": "Some of these results are doubtful; see the notes after them.", "structure": {"cell": {"a": 5.539, "c": 8.792}, "sites": [["Ba", "4d", 0, 0.5, 0.25], ["Cu", "2a", 0, 0, 0], ["W", "2b", 0, 0, 0.5], ["O", "4e", 0, 0, 0.2824], ["O", "8h", 0.2535, 0.2535, 0]], "relaxed_in": "r²SCAN", "starting_structure": "a measured one from the Crystallography Open Database", "slab": {"atoms": 120, "thickness_A": 17.5, "surface_cell": {"a": 9.8, "b": 9.8, "gamma": 106.1}}}, "values": {"surface_energy_J_per_m2": 0.85, "ionisation_energy_eV": 5.97, "electron_affinity_eV": 4.57, "ionisation_energy_hse06_eV": 7.05, "electron_affinity_hse06_eV": 3.34, "gap_at_face_eV": 0.52, "filled_surface_states_above_valence_top_eV": 0.43, "empty_surface_states_below_conduction_bottom_eV": 0.46, "tensile_surface_stress_averaged_over_directions_N_per_m": 0.6, "outer_atoms_move_out_from_slab_middle_A": {"O": -0.12}, "moment_within_spheres_of_topmost_atoms_μB": {"Cu": 0.62}, "their_moment_within_spheres_in_the_crystal_μB": {"Cu": 0.68}}, "ground_state": {"method": "r²SCAN", "program": "dft", "energy_above_hull_meV_per_atom": 12, "magnetic_order": "antiferromagnetic"}, "notes_on_the_results": {"notes": ["The surface stress isn't converged with thickness: a thinner slab gives 0.3 N/m.", "The remaining notes are on the crystal's structure and ground state.", "The crystal's relaxation began in space group I4/m with 10 atoms in the primitive cell, and ended within 0.03 Å of the higher symmetry of space group I4/mmm.", "Without a U, the gap in r²SCAN of a compound with moments on an open d shell can be several times too narrow."]}, "run_times": {"this_property": ["The learned potential PET-OMat, first guess at the structure, which DFT may not use (20 atoms): 11 s on 4 vCPUs (AMD EPYC).", "The learned potential PET-OMat, screening and relaxations of candidate slabs, 4 runs: from 78 s (at most 96 atoms, 1 face) to 6.7 min (at most 96 atoms, 9 faces) on 16 vCPUs (AMD EPYC), summing to 13 min.", "r²SCAN relaxation in a fixed cell, 5 runs (spin-polarised, cell with vacuum): from 96 s (80 atoms, 6 k-points, 7 steps) to 5.5 min (120 atoms, 9 k-points, 8 steps) on 16 vCPUs, summing to 15 min.", "r²SCAN relaxation in a fixed cell (60 atoms, 6 k-points, spin-polarised, cell with vacuum, 5 steps): 5 s on one H100 GPU.", "r²SCAN single point, 3 runs (spin-polarised): from 3 s (20 atoms, 108 k-points) to 6 s (80 atoms, 15 k-points, cell with vacuum) on one H100 GPU, summing to 15 s.", "r²SCAN single point, 7 runs (spin-polarised): from 30 s (40 atoms, 60 k-points) to 4.0 min (120 atoms, 15 k-points, cell with vacuum) on 16 vCPUs (AMD EPYC), summing to 12 min.", "r²SCAN single point, 2 runs (spin-polarised): 65 s (20 atoms, 48 k-points) and 3.8 min (60 atoms, 8 k-points, cell with vacuum) on 4 vCPUs (Intel Xeon).", "r²SCAN single point with band energies, 4 runs (spin-polarised): from 12 s (20 atoms, 32 k-points, bands at 1 k-point) to 8.3 min (120 atoms, 15 k-points, bands at 22 k-points, cell with vacuum) on 16 vCPUs (AMD EPYC), summing to 16 min.", "HSE06 single point with band energies (20 atoms, 32 k-points, bands at 8 k-points, spin-polarised): 69 s on 16 vCPUs (AMD EPYC).", "HSE06 single point, 3 runs (spin-polarised, cell with vacuum): from 4.7 min (60 atoms, 6 k-points) to 11 min (80 atoms, 6 k-points) on 16 vCPUs (AMD EPYC), summing to 24 min.", "Together these used 22 vCPU-hours and 20 s of an H100.", "These runs were for 3 cuts of its faces together."]}}